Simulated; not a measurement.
{"film": "amorphous In–Ga oxide (In:Ga = 1:2)", "defect": "one added O", "series": "Added O atoms in amorphous In–Ga oxide (In:Ga = 1:2), from site to site", "method": "Plane-wave PAW DFT in our DFT code, at the one k-point (¼, ¼, ¼) and at the film's own fixed lattice. r²SCAN found the structures, with the middle of a smooth cutoff at 330 eV in the searches and then at 540 eV. HSE06, DD-PBE0 and HISS are single points at those structures, at 510 eV. DD-PBE0 has 1/ε∞ = 0.284 of exact exchange, by the film's calculated ε∞, and HISS is a double range-separated hybrid. An even number of electrons was relaxed without spin, and then tested for a lower magnetic state in r²SCAN, but in the hybrids only at a peroxide's saddles with a narrow gap. \"HSE06, relaxed\" is no single point, but has each structure converged again in HSE06. At each charge DFT relaxed starting structures about the site. Where a first round of those gave a form of the wanted sort, with an even number of electrons, a learned potential proposed more. The lowest form of that sort was taken, which needn't be the lowest in the cell. Where hops were searched, it then settled, step by step, into any lower minimum that it reaches with its charge kept, either over less than 0.2 eV or, if that minimum is no hop away, by a way no higher than its lowest hop. The film wasn't annealed about it. At −2 the added O is an oxide ion like the rest, and is taken to be the one that is left over when all O are matched to the perfect film's sites by the least movement. At 0 two O are bonded, as a peroxide. The first starts lay within about 3.5 Å of the chosen O, and were followed wherever they relaxed to. The charge −1, which has one hole within 4.2 Å of the added O, was searched from their forms. A single hole counts as trapped if two atoms have at least 0.45 of its spin in r²SCAN, by Hirshfeld's moments. r²SCAN tends to spread a hole, and to distort the film too little about it. It may find none where a hybrid would, and the hybrids' single points may bind one too weakly. That, or a missed form, would make the correlation energy U too low. So a hole was also relaxed in HSE06 directly, with the metals pushed back from one O near the defect, and the spin set there. It began from r²SCAN's lowest minimum, or from the form with no hole, and r²SCAN's starts may include its result. In \"HSE06, relaxed\", levels and comparisons between sites take the lower of the two forms, unless that hole went over 4.2 Å away. Where it's over 0.1 eV the lower, those comparisons leave out the other methods' values that involve this charge, as a film's means always do. They leave out those values in every method where HSE06's hole didn't stay at the defect, and r²SCAN's lies over 0.2 eV above one that spread or went elsewhere. A formation energy has the Fermi level at the same method's conduction edge, counts O from ½O₂ at rest, and has Kumagai and Oba's correction for a charge's images. A level (q/q′) is the Fermi level at which those charges' lowest forms tie. Unless they say otherwise, levels are counted from the same method's conduction edge in the perfect cell, with its atoms at rest, so a positive one is in the band. The valence edge is that cell's highest filled level, and a level under it means that the holes would rather be in the band. Two charges' forms may lie at different places, and what is calculated from both then includes the energy of that move. The edges are from a 2×2×2 mesh through Γ. Electrons that spread over more than a quarter of the atoms are the band's, and give no value. Atoms' charges and spins, lengths and harmonic wavenumbers are r²SCAN's, the last with all but the defect's own atoms held. A free energy adds the ideal gases, those atoms' modes and an O₂'s spin states, less the chosen O's three modes for each O of the film that those atoms include or replace, and no other change in the film's vibrations or edges. To see whether the glass itself had relaxed, each of r²SCAN's forms was undone and relaxed, which can miss a gain. A form one hop away wasn't, and may include one. It's the end of a hop that was recorded, and others may end lower. In, Ga and Zn count as bonded to O, F or N within 2.65, 2.35 and 2.5 Å, and to Cl within 0.35 more. Two anions are bonded within 2.1 Å, or 2.3 with Cl. A metal's count of O leaves out an added O₂. Its bond to O is broken or made if it passes that length by 0.15 Å on both sides. Coordinates are in Å from the middle of the defect's anions, or from the O that has most of a lone hole, as are a form's distances to the chosen site and to other forms. The film's change leaves out any atom that is added or taken out, with its bonds.", "film's_making": "The film is modelled by 8 cubic, periodic and stoichiometric cells of 180 atoms, with no surface and no hydrogen of their own. A learned potential cooled each from a melt, at 10 K/ps from 1,900 to 700 K, at no pressure. r²SCAN relaxed the cells to zero pressure, though a cube keeps a shear stress of about 1 GPa, and aged them: it put a vacancy (neutral, and +2) or a proton at each O, or a hydride beside each metal atom, relaxed, undid that and relaxed again, and kept any form that was over 0.04 eV lower with no O–O or metal–metal bond. A wider search can still find lower ones. A sputtered or ALD film isn't made so, and its structure may differ.", "known_errors": "At 30 sites of ten such defects in three compositions, r²SCAN's search was repeated with up to twice the starts and other random shakes. Of their 55 forms, 51 kept their energy within 0.05 eV. The other four differed by 0.3 to 0.5 eV (20 to 35% of r²SCAN's mean gap), two each way, so a search can miss a lower form. In cells four times as large, relaxed again in r²SCAN at the lower cutoff and with no new search, 55 formation energies moved by 0.13 eV, and 39 levels by 0.12 (root mean squares; both about 9% of that gap). Those of charged added O, of two holes and of two trapped electrons moved by up to 0.5. At the same structures, 16 r²SCAN levels differed in VASP by 0.04 eV, and 47 formation energies by 0.08 (root mean squares; 3 and 6% of that gap). From each method's conduction edge, 27 two-electron levels of added O, and of N, F or Cl in an O's place, lay on average 0.60 eV higher in r²SCAN than in the RPA with G₀W₀'s edge, and 0.42 higher in HSE06 (20 and 14% of G₀W₀'s gap). DD-PBE0's and HISS's differed from the RPA's by 2 and 4% of it (root mean squares).", "lab_check": "No energy or level of this defect in an amorphous film was compared with a measurement, so those and their trends with composition are unchecked. We found no sound measured energy of a peroxide of In, Ga or Zn. In crystals, the enthalpies of making Li₂O₂, SrO₂ and BaO₂ from their metals' oxides and O₂ were compared with measured ones, at 298 K and with r²SCAN's harmonic modes. HSE06's were too high by 0.29 eV for each added O (a root mean square; 49% of their size), which misses our bar of 0.2 eV, DD-PBE0's by 49%, HISS's by 41% and r²SCAN's by 27%. HSE06's changes between metals were off by 17% of the measured changes, within our bar of 50%. HSE06's gap of amorphous InGaZnO₄ is 21% under measured ones, and DD-PBE0's and HISS's are 8 to 9% over.", "cell": {"atoms": "In24 Ga48 O108", "side_Å": 13.1, "film's_density_g/cm³": 5.82}, "site": "cell 2, site 164, an O that was chosen at random, apart from its cell's others", "cell's_gap_eV": {"r²SCAN": 1.99, "HSE06": 3.05, "DD-PBE0": 4.08, "HISS": 4.0, "HSE06, relaxed": 3.09}, "calculated_static_permittivity_in_the_correction": 12.8, "charges": [{"charge": "0", "starting_structures": "48", "it_is": "a peroxide ion", "bonds": ["O–O at 1.469 Å"], "its_anions": [{"atom": "O", "its_metals_(and_how_many_O_each_has)": "Ga at 1.95 Å (5 O), In at 2.18 Å (6 O)", "Bader_charge_e": -0.72}, {"atom": "O", "its_metals_(and_how_many_O_each_has)": "In at 2.14 Å (6 O), In at 2.15 Å (6 O)", "Bader_charge_e": -0.66}], "from_the_chosen_site_Å": 3.52, "film's_change": {"furthest_move": "O by 0.71 Å", "move_over_0.5_Å": "1 O and 1 In", "bonds_broken": "1 In–O", "bonds_made": "1 In–O"}, "atoms_within_3.5_Å_xyz": "O -0.70 0.12 0.17; O 0.71 -0.12 -0.17; Ga -1.91 -1.13 -0.73; In 1.10 -1.63 1.29; In 0.80 -0.21 -2.31; In -1.02 1.98 1.24; O -0.53 -2.60 0.19; O 0.51 2.75 -0.05; O -1.01 -1.52 -2.32; O 0.37 -0.39 2.98; O -0.58 1.45 -2.63; O 2.78 0.12 1.74; O -2.91 1.07 1.18; O -2.92 0.28 -1.57; Ga -0.10 3.01 -1.73", "its_own_atoms'_wavenumbers_cm⁻¹": [894, 558, 506, 323, 289, 236], "formation_energy_eV": {"r²SCAN": 0.54, "HSE06": 0.63, "DD-PBE0": 0.57, "HISS": 0.37, "HSE06, relaxed": 0.62}, "to_add_for_a_free_energy_eV": {"against": "0.2 bar of O₂"}}, {"charge": "−1", "starting_structures": "16, of which 2 trapped their charge on other atoms", "its_anions": [{"atom": "O", "its_metals_(and_how_many_O_each_has)": "Ga at 2.01 Å (5 O), In at 2.32 Å (5 O)", "Bader_charge_e": -0.86, "spin": 0.73}], "atoms_with_at_least_0.1_of_the_hole's_spin": [{"atom": "O", "its_metals_(and_how_many_O_each_has)": "Ga at 2.01 Å (5 O), In at 2.32 Å (5 O)", "Bader_charge_e": -0.86, "spin": 0.73, "is_the_defect's_own_atom": true}, {"atom": "O", "its_metals_(and_how_many_O_each_has)": "Ga at 1.88 Å (5 O), In at 2.02 Å (5 O), In at 2.18 Å (5 O)", "Bader_charge_e": -1.21, "spin": 0.13, "from_the_first_Å": 2.54, "is_the_defect's_own_atom": false}], "from_the_chosen_site_Å": 4.1, "film's_change": {"furthest_move": "In by 1.07 Å", "move_over_0.5_Å": "1 In and 1 O", "bonds_broken": "1 In–O and 1 Ga–O", "bonds_made": "1 In–O"}, "atoms_within_3.5_Å_xyz": "O 0.00 0.00 0.00; Ga 1.15 1.08 -1.24; In -1.31 0.12 1.91; Ga -1.98 0.57 -1.25; O 0.66 -2.44 0.31; O -0.70 1.78 -1.68; O -1.39 -1.02 -2.09; O -2.62 0.78 0.49; Ga 1.45 -1.63 1.81; O 0.03 1.87 2.15; O 2.72 0.10 -1.01; In -1.07 -2.70 -0.70; O 2.38 0.06 1.88; O 0.07 -0.97 2.99; O 1.22 2.87 -0.59; O -2.26 -2.30 1.15", "formation_energy_eV": {"r²SCAN": 0.14, "HSE06": 0.33, "DD-PBE0": -0.15, "HISS": -0.29, "HSE06, relaxed": 0.3}, "of_which_the_images'_correction_in_r²SCAN_eV": 0.09, "the_hole_as_it_relaxed_in_HSE06_directly,_with_that_method's_lengths_and_spins": {"its_anions": [{"atom": "O", "its_metals_(and_how_many_O_each_has)": "Ga at 2.02 Å (5 O), In at 2.35 Å (5 O)", "spin": 0.82}], "atoms_with_at_least_0.1_of_the_hole's_spin": [{"atom": "O", "its_metals_(and_how_many_O_each_has)": "Ga at 2.02 Å (5 O), In at 2.35 Å (5 O)", "spin": 0.82, "is_the_defect's_own_atom": true}], "from_the_chosen_site_Å": 4.09, "from_the_other_charges'_forms_Å": {"0": 6.0, "−2": 1.0}, "film's_change": {"furthest_move": "In by 1.18 Å", "move_over_0.5_Å": "1 In and 1 O", "bonds_broken": "2 In–O and 1 Ga–O", "bonds_made": "1 In–O"}, "formation_energy_eV": {"HSE06, relaxed": 0.3}}}, {"charge": "−2", "starting_structures": "39", "it_is": "an oxide ion", "its_anions": [{"atom": "O", "its_metals_(and_how_many_O_each_has)": "Ga at 1.98 Å (6 O), In at 2.13 Å (5 O), In at 2.14 Å (5 O)", "Bader_charge_e": -1.29}], "from_the_chosen_site_Å": 4.6, "film's_change": {"furthest_move": "O by 1.04 Å", "move_over_0.5_Å": "6 O and 2 In", "bonds_broken": "3 In–O and 1 Ga–O", "bonds_made": "2 In–O and 2 Ga–O"}, "atoms_within_3.5_Å_xyz": "O 0.00 0.00 0.00; Ga 1.22 -0.93 1.25; In -0.96 -1.65 -0.93; In -1.30 0.82 1.49; O 0.49 -2.57 0.25; O -0.01 -0.27 2.70; O -1.32 -0.13 -2.50; O 2.37 0.69 1.50; O -2.37 -1.58 0.82; Ga -2.02 1.39 -1.67; Ga 1.27 1.98 -1.89; O 0.06 2.54 1.63; O -2.64 1.47 0.06; O 2.63 0.82 -1.47; O -0.60 2.49 -1.90; O 2.97 -1.41 0.28", "its_own_atoms'_wavenumbers_cm⁻¹": [511, 436, 381], "highest_filled_Kohn–Sham_level,_where_it's_over_the_valence_edge_and_lies_at_the_defect,_from_the_conduction_edge_eV": {"HSE06": -2.53, "DD-PBE0": -3.56, "HISS": -3.47, "HSE06, relaxed": -2.56}, "formation_energy_eV": {"r²SCAN": -1.32, "HSE06": -1.46, "DD-PBE0": -2.38, "HISS": -2.49, "HSE06, relaxed": -1.51}, "of_which_the_images'_correction_in_r²SCAN_eV": 0.38, "to_add_for_a_free_energy_eV": {"against": "0.2 bar of O₂"}}], "between_the_charges'_forms_in_r²SCAN_Å": {"0 and −1": 6.1, "0 and −2": 6.5, "−1 and −2": 0.9}, "levels_from_the_conduction_edge_eV": {"(0/−2)": {"r²SCAN": -0.93, "HSE06": -1.05, "DD-PBE0": -1.48, "HISS": -1.43, "HSE06, relaxed": -1.06}, "(0/−1)": {"r²SCAN": -0.4, "HSE06": -0.29, "DD-PBE0": -0.72, "HISS": -0.65, "HSE06, relaxed": -0.32}, "(−1/−2)": {"r²SCAN": -1.46, "HSE06": -1.8, "DD-PBE0": -2.23, "HISS": -2.21, "HSE06, relaxed": -1.81}}, "those_levels_over_the_valence_edge_eV": {"(0/−2)": {"r²SCAN": 1.06, "HSE06": 2.01, "DD-PBE0": 2.61, "HISS": 2.57, "HSE06, relaxed": 2.02}, "(0/−1)": {"r²SCAN": 1.59, "HSE06": 2.76, "DD-PBE0": 3.36, "HISS": 3.35, "HSE06, relaxed": 2.77}, "(−1/−2)": {"r²SCAN": 0.53, "HSE06": 1.25, "DD-PBE0": 1.85, "HISS": 1.8, "HSE06, relaxed": 1.28}}, "correlation_energy_U,_the_second_electron's_level_less_the_first's_eV": {"r²SCAN": -1.06, "HSE06": -1.5, "DD-PBE0": -1.51, "HISS": -1.56, "HSE06, relaxed": -1.49}, "stablest_of_these_charges_at_the_conduction_edge,_before_any_hop": {"r²SCAN": "−2", "HSE06": "−2", "DD-PBE0": "−2", "HISS": "−2", "HSE06, relaxed": "−2"}, "those_methods_agree_on_it": true, "notes": ["At charge −2, this is the form into which it settled while its hops were searched, 0.12 eV under the first search's lowest in r²SCAN.", "At charge −1, the film doesn't go back once the defect is undone, but in r²SCAN stays 0.43 eV over where it began.", "At charge −2, the film doesn't go back once the defect is undone, but in r²SCAN stays 0.47 eV over where it began."], "note_on_the_runs": "A run of rough relaxations has up to four, with the time of all and the steps of the longest.", "run_times": ["rough r²SCAN relaxations of a search, in our DFT code, 47 runs (180 to 181 atoms): 115 to 1,874 s each on 4 vCPUs (AMD EPYC, Intel Xeon).", "relaxations with a learned potential, and not DFT, 2 runs (181 atoms): 6 s each on one shared H100.", "r²SCAN relaxation and single point, in our DFT code, 10 runs (180 to 181 atoms): 204 to 550 s each on 8 vCPUs (AMD EPYC, AMD EPYC 9755, Intel Xeon).", "single points in HSE06, DD-PBE0, HISS, with the search for lower states, in our DFT code, 6 runs (180 to 181 atoms): 40 to 134 s each on one H100.", "HSE06 relaxation and single point, in our DFT code, 8 runs (180 to 181 atoms): 21 to 63 s each on one H100.", "r²SCAN force constants by finite differences, in our DFT code, 4 runs (180 to 181 atoms): 353 to 1,123 s each on 8 vCPUs (AMD EPYC 9755, Intel Xeon).", "the molecule O₂ in each method, in our DFT code (2 atoms): 44 s on one H200.", "rough r²SCAN relaxations of a search, in our DFT code (180 atoms): 43 s on 8 vCPUs (AMD EPYC).", "single points in r²SCAN, HSE06, DD-PBE0, HISS, with the search for lower states, in our DFT code (180 atoms): 136 s on one H100.", "single points in HSE06, with the search for lower states, in our DFT code (180 atoms): 40 s on one H100."]}